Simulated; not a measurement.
{"formula": "Zr2NiRhCu2In2", "space_group": "P-4m2", "property": "plasma frequency and Fermi velocity", "method": {"name": "r²SCAN", "program": "The DFT code and BoltzTraP2 26.3.1", "known_error": "In our tests on 28 metals, its plasma frequencies missed the measured ones by 13% in the median and were mostly too high, most of all in the magnets Fe and FeSn, at 1.7 and 2.6 times the measured."}, "notes": ["BoltzTraP2 interpolated the bands from 165 irreducible k-points. The sums over the Fermi surface are at 300 K, without spin–orbit coupling. The plasma frequency is Drude's, unscreened. All electrons are taken to have one mean free path λ, which isn't calculated. Correlations that make electrons heavier are left out."], "structure": {"cell": {"a": 4.509, "c": 6.413}, "sites": [["Zr", "2g", 0, 0.5, 0.2461], ["Ni", "1a", 0, 0, 0], ["Rh", "1c", 0.5, 0.5, 0.5], ["Cu", "1b", 0.5, 0.5, 0], ["Cu", "1d", 0, 0, 0.5], ["In", "2g", 0, 0.5, 0.7569]], "relaxed_in": "r²SCAN", "starting_structure": "a calculated one from the Open Quantum Materials Database"}, "values": {"plasma_frequency_eV": 3.41, "rms_fermi_velocity_1e5_m_per_s": 3.44, "resistivity_times_mean_free_path_1e-16_ohm_m2": 15.4, "lowest_plasma_frequency_eV": 3.36, "highest_plasma_frequency_eV": 3.52, "resistivity_times_mean_free_path_along_best_axis_1e-16_ohm_m2": 15.4, "resistivity_times_mean_free_path_along_worst_axis_1e-16_ohm_m2": 15.5}, "ground_state": {"method": "r²SCAN", "program": "dft", "energy_above_hull_meV_per_atom": 30, "magnetic_order": "none"}, "notes_on_the_results": {"notes": ["The plasma frequency is 3.36 eV in the ab plane and 3.52 along c, with a root mean square of 3.41. On their own k-mesh, these sums have 0.61 states per eV and atom at the Fermi level.", "The resistivity times λ is 15.5 × 10⁻¹⁶ Ω m² in the ab plane and 15.4 along c, with a harmonic mean of 15.4."]}, "run_times": {"this_property": ["r²SCAN single point with band energies, 2 runs (8 atoms, 360 k-points): 23 s (bands at 63 k-points) and 32 s (bands at 165 k-points) on 4 vCPUs (AMD EPYC).", "r²SCAN single point with band energies (8 atoms, 360 k-points, bands at 320 k-points): 19 s on 16 vCPUs (AMD EPYC).", "BoltzTraP2, band interpolation and Boltzmann transport, 2 runs (8 atoms, 6 bands): 3 s (63 irreducible k-points) and 3 s (165 irreducible k-points) on 4 vCPUs (AMD EPYC).", "Together these used 9.1 vCPU-minutes."]}}